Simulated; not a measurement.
{"formula": "Sc4CoCu2Zn", "space_group": "R-3m", "property": "magnetic moments under pressure", "method": {"name": "r²SCAN, from cells of slightly less and more volume with the shape and atoms relaxed, at 0 K", "program": "dft", "known_error": "In our tests of r²SCAN on three strongly magnetic metals, the net moment's fall with pressure was within 12% of the measured one in two of them, but three times too small in YFe₂, and in 29 crystals whose d ln m/d ln V was 1 or more, another meta-GGA found no magnetic order in half, and typically differed by a factor of two in the rest."}, "notes": ["The remaining notes are on the crystal's structure and ground state.", "r²SCAN puts the magnetic metals Cr, Fe and Co too low in energy beside many of their compounds, so one that has been made can seem unstable, most of all where that element is among its competing phases.", "r²SCAN can give a metal moments that are too large, or that the real one lacks, and can choose the wrong order."], "structure": {"cell": {"a": 4.578, "c": 22.496}, "sites": [["Sc", "6c", 0, 0, 0.1204], ["Sc", "6c", 0, 0, 0.3711], ["Co", "3a", 0, 0, 0], ["Cu", "6c", 0, 0, 0.2492], ["Zn", "3b", 0, 0, 0.5]], "relaxed_in": "r²SCAN", "starting_structure": "a calculated one from the Alexandria database"}, "values": {"log_moment_slope_with_log_volume": 2.38, "hydrostatic_bulk_modulus_GPa": 89.7}, "ground_state": {"method": "r²SCAN", "program": "dft", "energy_above_hull_meV_per_atom": 26, "magnetic_order": "ferromagnetic"}, "notes_on_the_results": {"notes": ["With 2% less and more volume (steps of 0.02 in ln V), and the shape and atoms relaxed, in the same magnetic order, the pressure changes by +1.87 and −1.72 GPa, which is a bulk modulus of 89.7 GPa. Each 1% of volume changes a by 0.33% and c by 0.35%.", "The integral of the spin density's size, which is 0.31 μB per atom, changes by −4.92% when squeezed and by +4.59% when stretched, so d ln m/d ln V is 2.38. The net moment changes by −0.007 and +0.005 μB per formula unit."]}, "run_times": {"this_property": ["r²SCAN relaxation in a fixed cell, 5 runs (8 atoms, 864 k-points, spin-polarised): from 19 s (1 step) to 35 s (3 steps) on 16 vCPUs, summing to 2.2 min."]}}